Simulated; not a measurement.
{"formula": "La2MgPtO6", "space_group": "R-3", "property": "spin–orbit splittings at the band edges", "method": {"name": "r²SCAN with spin–orbit coupling", "program": "dft", "known_error": "In our tests on 11 semiconductors with no atom heavier than tellurium, r²SCAN's split-off energies were typically 5% under the measured ones (in Carrier and Wei, arXiv:cond-mat/0403409), while its gaps are usually too narrow, and its spin splittings have had only one test against measurement (Sakano et al., arXiv:1205.3005)."}, "notes": ["The bands, and so the gap, were made self-consistent with spin–orbit coupling, with no atom moved.", "The crystal has an inversion, which with time reversal keeps every level twofold, so no band's spins are split.", "Coordinates of k are in the reciprocal axes of the conventional cell.", "The remaining notes are on the crystal's structure and ground state.", "In our tests on compounds of Rh, Ir, Pd, Pt or Au with oxygen or a halogen, the gap in r²SCAN was typically 30 to 50% narrower than HSE06's, which may itself be too wide."], "values": {"r²SCAN_gap_without_the_coupling_eV": 2.69, "r²SCAN_gap_with_the_coupling_eV": 2.66, "valence_top_at": "zone-boundary point k = (0, 0.5, 1)", "conduction_bottom_at": "zone-boundary point k = (0, 0.5, 1)", "valence_spin_splitting_meV": 0, "valence_spin_splitting_coefficient_α_eV_Å": 0, "conduction_spin_splitting_meV": 0, "conduction_spin_splitting_coefficient_α_eV_Å": 0}, "structure": {"cell": {"a": 5.666, "c": 13.361}, "sites": [["La", "6c", 0, 0, 0.2508], ["Mg", "3a", 0, 0, 0], ["Pt", "3b", 0, 0, 0.5], ["O", "18f", 0.0028, 0.4247, 0.2496]], "relaxed_in": "r²SCAN", "starting_structure": "a calculated one from the Alexandria database"}, "ground_state": {"method": "r²SCAN", "program": "dft", "energy_above_hull_meV_per_atom": 8, "magnetic_order": "none"}, "notes_on_the_results": {"notes": ["Without the coupling, neither edge is a threefold level that lies clear of the other bands, so no split-off energy is given.", "The remaining notes are on the crystal's structure and ground state.", "The crystal lies 8 meV per atom above another structure of this formula, one built by analogy with a form of Pr₂MgPtO₆, in space group P2_1/c."]}, "run_times": {"this_property": ["r²SCAN+SOC single point with band energies (10 atoms, 4×4×4 k-mesh, with a search for the band edges over many further k-points): 8 s on 16 vCPUs (AMD EPYC)."]}}